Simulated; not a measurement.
{"formula": "Sr(VO)2(AsO4)2", "space_group": "P2_12_12_1", "property": "magnetic ground state among collinear orders", "method": {"name": "r²SCAN+U (U = 1 eV on V)", "program": "dft", "known_error": "On oxides and halides with a U in our tests, it told rightly whether a magnet has a net moment or is an antiferromagnet in 158 of 184, missed measured ordered moments by 0.3 μB on average, and gave an order to 10 of 11 that really have none. Its competing phases and elements may have used one too. Put on one zero, their energies agreed within 0.13 meV per atom in nine of ten, but about one magnetic run in fifty ended in another state."}, "notes": ["The moments are spins alone, and a site's is that within a sphere whose radius is about 0.4 of its atom's shortest bond.", "A label such as V1 counts that element's sites, in the structure's order.", "A U can give moments to a compound with one d electron that really has none, as it does the metal SrVO₃, and VO₂, whose ions really pair."], "caution": "Some of these results are doubtful; see the notes after them.", "values": {"magnetic_order": "antiferromagnetic", "kind_of_order_is_decided_in_this_method": false, "net_moment_μB_per_formula_unit": 0.0, "site_moments_μB": {"V1": [0.76, -0.76], "V2": [0.76, -0.76], "O3": [0.13, -0.13], "O10": [0.12, -0.12]}, "list_of_orders": [{"order": "the ground state's order (spins opposed in none of the V1–V1 pairs at 3.47 Å, none of the V2–V2 pairs at 3.49 Å, all of the V1–V2 pairs at 5.21 Å and none at 5.33 Å)", "energy_meV_per_magnetic_atom": -0.4}, {"order": "parallel spins", "energy_meV_per_magnetic_atom": 0}, {"order": "spins opposed in none of the V1–V1 pairs at 3.47 Å, none of the V2–V2 pairs at 3.49 Å, half of the V1–V2 pairs at 5.21 Å and half at 5.33 Å", "energy_meV_per_magnetic_atom": 0.0}, {"order": "spins opposed in all of the V1–V1 pairs at 3.47 Å, all of the V2–V2 pairs at 3.49 Å, none of the V1–V2 pairs at 5.21 Å and none at 5.33 Å", "energy_meV_per_magnetic_atom": 35}]}, "structure": {"cell": {"a": 4.909, "b": 12.552, "c": 12.735}, "sites": [["Sr", "4a", 0.2424, 0.0056, 0.2674], ["V", "4a", 0.004, 0.8473, 0.0066], ["V", "4a", 0.2241, 0.2427, 0.0971], ["As", "4a", 0.0447, 0.4675, 0.9983], ["As", "4a", 0.2371, 0.2619, 0.7193], ["O", "4a", 0.0197, 0.1868, 0.223], ["O", "4a", 0.0216, 0.2018, 0.8029], ["O", "4a", 0.0186, 0.7132, 0.4892], ["O", "4a", 0.095, 0.3943, 0.1096], ["O", "4a", 0.0912, 0.8988, 0.6042], ["O", "4a", 0.1032, 0.3653, 0.6506], ["O", "4a", 0.1712, 0.8463, 0.1465], ["O", "4a", 0.1701, 0.4802, 0.4475], ["O", "4a", 0.1777, 0.0583, 0.4554], ["O", "4a", 0.2405, 0.7311, 0.968]], "relaxed_in": "r²SCAN+U (U = 1 eV on V)", "starting_structure": "a calculated one from the Materials Project"}, "ground_state": {"method": "r²SCAN+U", "program": "dft", "energy_above_hull_meV_per_atom": 0}, "notes_on_the_results": {"notes": ["By their coarse meshes of k-points, the list's energies can be several meV off.", "The magnetic order is undecided, since the lowest states are too close to rank with confidence. One of them has a net moment of 2.0 μB per formula unit, and the values are for another. Spins are parallel out to 4.91 Å, and opposed in all of the V1–V2 pairs at 5.21 Å and in none at 5.33 Å. The spins form alternating (001) layers, 1.2 to 3.9 Å apart. The pairs that O bridges at over 140° are V–O–V at 3.47 Å (150°) and 3.49 Å (150°), all parallel.", "This is the lowest state found from 41 collinear starts. The list's distances and energies, per V, are from rougher runs with fewer k-points, on the structure relaxed from parallel spins. With the full k-points, and relaxed only where that promised a gain, this state lies 0.4 meV per V below parallel spins. Relaxing this order promised next to no gain, so its structure is the one to which the parallel start relaxed. The gap depends on the order: in r²SCAN+U and on the same k-points, another state, with a net moment of 2.0 μB per formula unit, has a gap that is 0.07 eV narrower. The list leaves out further states, from 0.0 up.", "The electrons with a U may settle in several states, and this is the lowest that a search found in this cell."]}}